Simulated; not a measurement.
{"formula": "WI6", "space_group": "P-31m", "property": "relaxed structure and formation energy", "method": {"name": "r²SCAN+rVV10", "program": "dft", "known_error": "On crystals of molecules or chains in our tests, it missed measured formation enthalpies by 0.07 eV per atom and volumes by 3% on average. Its competing phases and elements may have used any of our builds. Put on one zero, their energies agreed within 0.13 meV per atom in nine of ten, but about one magnetic run in fifty ended in another state."}, "notes": ["A learned potential took the relaxation's first steps, and DFT finished it. No distortion of lower symmetry was looked for, except any that an order of spins or orbitals brings, so the crystal may be unstable against one.", "The hull is built from a list of measured and predicted phases of these elements, in the same method. Most of those were relaxed by a learned potential and then loosely by DFT, which in a few left the potential's cell as it was.", "In our tests the cohesive energies of 22 transition metals missed by 0.4 eV per atom on average, and a compound carries its elements' errors in proportion.", "The cohesive energy is relative to free atoms, and not to free molecules.", "The formation energy is relative to bcc W and solid I₂."], "caution": "Some of these results are doubtful; see the notes after them.", "structure": {"cell": {"a": 6.865, "c": 6.248}, "sites": [["W", "1a", 0, 0, 0], ["I", "6k", 0.3204, 0, 0.2479]], "relaxed_in": "r²SCAN+rVV10", "before_relaxation": {"source": "a calculated one from the Open Quantum Materials Database", "space_group": "P-31m", "cell": {"a": 7.065, "c": 6.366}, "sites": [["W", "1a", 0, 0, 0], ["I", "6k", 0.3132, 0, 0.245]]}}, "values": {"formation_energy_eV_per_atom": -0.094, "energy_above_hull_meV_per_atom": null, "cohesive_energy_eV_per_atom": 2.54, "band_gap_eV": 0.0, "states_at_fermi_level_per_eV_per_atom": 0.06, "unenhanced_sommerfeld_coefficient_mJ_per_K2_per_mol_of_atoms": 0.15, "density_g_per_cm3": 6.16, "volume_Å3_per_atom": 36.43, "magnetic_order": "none", "formation_energy_with_spin_orbit_eV_per_atom": -0.097, "band_gap_with_spin_orbit_eV": 0.0, "states_at_fermi_level_with_spin_orbit_per_eV_per_atom": null, "dimensions_of_bonding": 0, "is_polar": false, "nearest_neighbours_Å": {"W–I": 2.69}, "neighbours": {"W": "6 I at 2.69 Å [WI₆ octahedron]", "I": "1 W at 2.69 Å"}, "lowest_mixture_of_other_formulas": null, "energy_above_that_mixture_meV_per_atom": null}, "notes_on_the_results": {"notes": ["The values with spin–orbit coupling rest on a further run, with no atom moved. All the others leave it out. The states vary steeply with energy near the Fermi level, so their average can be far from the density at that level itself.", "The states at the Fermi level are averaged over about 0.1 eV. Its bands overlap so little that this average may be what gives it most of them, so they and the Sommerfeld coefficient are only rough.", "The strongest bonds, judged by their lengths, form separate WI₆ groups, and the shortest contact between those is I–I at 3.84 Å.", "Another structure of this formula, one built by analogy with a form of WBr₆, in space group R-3, lies 1 meV per atom below the crystal, which counts as a tie, and has nearly the same volume.", "The relaxed crystal is itself among the listed phases, one from OQMD.", "No lower state came from starting with parallel or opposed spins.", "Any gap is under 0.05 eV, as the valence and conduction bands touch or nearly do. They are at most 0.01 eV apart.", "With spin–orbit coupling it has no gap, as the valence and conduction bands overlap by at least 0.10 eV.", "Its bands, in r²SCAN+rVV10, touch or overlap only slightly, and that functional can close a real gap."]}, "run_times": {"relaxation_and_ground_state": ["The learned potential PET-MAD, first guess at the structure, which DFT may not use (7 atoms): 10 s on 4 vCPUs (AMD EPYC).", "r²SCAN+rVV10 single point, 7 runs: from 9 s (7 atoms, 96 k-points, light settings) to 23 s (7 atoms, 96 k-points, spin-polarised, light settings) on 4 vCPUs (Intel Xeon), summing to 1.8 min.", "r²SCAN+rVV10 single point, 2 runs (14 atoms, 48 k-points, spin-polarised, light settings): 13 to 23 s each on 16 vCPUs (Intel Xeon).", "r²SCAN+rVV10 relaxation, 2 runs (7 atoms): 20 s (150 k-points, 7 steps) and 26 s (392 k-points, 5 steps) on 16 vCPUs (Intel Xeon).", "r²SCAN+rVV10 single point with band energies, 2 runs (7 atoms, 252 k-points): 15 s (bands at 136 k-points) and 28 s (bands at 415 k-points) on 16 vCPUs (Intel Xeon).", "r²SCAN+rVV10 single point with band energies (7 atoms, 252 k-points, bands at 35 k-points): 18 s on 4 vCPUs (Intel Xeon).", "r²SCAN+rVV10 single point with density of states (7 atoms, 96 k-points, 768-point k-mesh for the density of states): 11 s on 16 vCPUs (Intel Xeon).", "r²SCAN+rVV10+SOC single point with density of states (7 atoms, 96 k-points, 768-point k-mesh for the density of states): 22 s on 16 vCPUs (Intel Xeon).", "r²SCAN+rVV10+SOC single point with band energies (7 atoms, 96 k-points, bands at 9 k-points): 19 s on 16 vCPUs (Intel Xeon).", "Together these used 56 vCPU-minutes."]}}